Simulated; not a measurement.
{"formula": "YScPt2", "space_group": "P2_1/m", "property": "electric field gradients and quadrupole couplings", "method": {"name": "r²SCAN", "program": "dft", "known_error": "These runs use's own PAW data, which differ from the ground state's."}, "notes": ["The gradients are for atoms at rest. Vzz is the tensor's principal value of largest size. A coupling is the size of eQVzz/h, for the isotope's tabulated quadrupole moment Q (Stone, IAEA, INDC(NDS)-0833, 2021). A site's number counts its element's sites in the structure's order.", "Spin–orbit coupling is left out, which can move the gradients at and beside Pt. In our tests it moved some heavy elements' by next to nothing, and Bi's in Bi₂Se₃ by over half."], "caution": "Some of these results are doubtful; see the notes after them.", "values": {"sites": {"Y": {"Vzz_1e21_V_per_m2": -1.37, "asymmetry": 0.76}, "Sc": {"Vzz_1e21_V_per_m2": 2.41, "asymmetry": 0.0, "isotope": "45Sc", "quadrupole_coupling_size_MHz": 12.8, "highest_NQR_line_MHz": 2.75}, "Pt1": {"Vzz_1e21_V_per_m2": -10.6, "asymmetry": 0.64, "Vzz_axis": "at 41° to its shortest bond (to Sc)"}, "Pt2": {"Vzz_1e21_V_per_m2": 8.73, "asymmetry": 0.62, "Vzz_axis": "at 31° to its shortest bond (to Sc)"}}}, "structure": {"cell": {"a": 5.731, "b": 4.521, "c": 6.582, "beta": 111.54}, "sites": [["Y", "2e", 0.1739, 0.25, 0.3917], ["Sc", "2e", 0.633, 0.25, 0.8931], ["Pt", "2e", 0.1152, 0.25, 0.8918], ["Pt", "2e", 0.6363, 0.25, 0.2953]], "relaxed_in": "r²SCAN", "starting_structure": "a calculated one from the Alexandria database"}, "ground_state": {"method": "r²SCAN", "program": "dft", "energy_above_hull_meV_per_atom": 49, "magnetic_order": "none"}, "notes_on_the_results": {"notes": ["By Löwdin's projections in the DFT code, Pt1's d orbitals hold 9.05 electrons, and dxy + dx²−y² − (dxz + dyz)/2 − dz² is 0.00, with z along the axis of Vzz; Pt2's d orbitals hold 9.03 electrons, and dxy + dx²−y² − (dxz + dyz)/2 − dz² is −0.01, with z along the axis of Vzz. These counts move charge from anions to cations, so they compare only between sites with like neighbours, and to about 0.03 electron. A positive imbalance makes Vzz more positive, but uneven p orbitals, which aren't counted, often outweigh it.", "The gradient at Pt1 and Pt2 is what is left of large parts that cancel.", "At Y and Sc, a coarser mesh of k-points may change the gradient by up to a quarter, or by 0.04 × 10²¹ V/m² where it is small.", "We haven't compared a gradient at Pt1 and Pt2 with measurement, so the known error doesn't cover it.", "The remaining notes are on the crystal's structure and ground state.", "The crystal lies 49 meV per atom above another structure of this formula, one from our own calculations in space group Cmcm."]}, "run_times": {"this_property": ["r²SCAN single point with electric field gradients (8 atoms, 2,520 k-points): 88 s on 16 vCPUs (Intel Xeon).", "r²SCAN single point with electric field gradients on a coarser k-mesh as a check (8 atoms, 1,210 k-points): 2.0 min on 4 vCPUs (Intel Xeon).", "r²SCAN single point (8 atoms, 560 k-points): 13 s on 16 vCPUs (AMD EPYC).", "Together these used 35 vCPU-minutes."]}}